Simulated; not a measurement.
{"material": "amorphous SiO₂/largely crystalline HfO₂ with an oxide layer of 75% La and 25% Hg", "family": "dipole layers between amorphous silica and largely crystalline hafnia", "design": {"dopant": "La", "codopant": "Hg", "share": 25}, "added_cations_1e14_per_cm2": {"Hg": 1.81, "La": 5.44}, "method": "Learned potentials made this structure. NEP89 quenched the two films, and PET-MAD relaxed them, and then, with every mass set to 25 u, melted the middle of the stack at 5000 K, held it at 3200 K for 4.5 ps, cooled it to 1400 K in 9 ps and then to 100 K, and relaxed it. r²SCAN at 500 eV (PAW, Γ point, dipole correction) then relaxed it for up to 12 steps, towards 0.12 eV/Å. Atoms tagged 0 stayed where the potentials put them, and those tagged 2 moved as one body. The undoped stacks' and crystalline oxides' values were calculated beforehand in the DFT code, with the same PAW files. A threshold shift is the vacuum step of a blank, which is the same stack with a layer of HfO₂, less this stack's.", "check_against_measurements": "This method missed its check: for six elements, differences between mean shifts were 0.32 V off, where 0.25 was allowed and predicting no change gives 0.44. That supports a large change's direction, and not its size. The other quantities are unchecked. No measured shift was compared for Hg.", "limits": "There is no silicon channel, gate metal or fixed charge, and the layer was put at the interface by hand. The potentials have no explicit long-range electrostatics. PET-MAD's energies favour large dipoles more than r²SCAN's do, so it probably exaggerates differences between layers. The slab's free faces can set its gap. The melt's height is fixed by an assumed volume for each oxide, which the added thickness mostly repeats.", "note": "This is one small glass. Its step scatters from glass to glass by 0.6 to 1.2 V, depending on the layer, so only the mean of many is a prediction. A state's shares are as the DFT code divides it among the atoms, and another division would give other shares.", "zero_of_the_shifts": "The blank only adds HfO₂ to HfO₂, which should shift nothing, yet its vacuum step lies 0.26 ± 0.05 V from that of the stack with no layer, for an unknown cause. So the zero of these shifts is unsure by about that much, and those from the blank were mostly more negative than the measured ones.", "threshold_shift_of_all_cells_V": {"mean": -0.756, "standard_error": 0.068, "cells": 102, "mean_from_the_stack_with_no_layer": -0.483}, "r2SCAN": {"vacuum_step_hafnia_less_silica_eV": -0.93, "slab_gap_eV": 2.973, "highest_filled_state_shares": {"O": 0.83, "Si": 0.0, "Hf": 0.03, "La": 0.02, "Hg": 0.13}, "lowest_empty_state_shares": {"O": 0.54, "Si": 0.04, "Hf": 0.01, "La": 0.04, "Hg": 0.36}, "threshold_shift_V": -0.927, "largest_force_left_eV_per_angstrom": 0.162, "dopants": {"Hg": {"effective_coordination_number": 4.04, "oxygen_bond_angstrom": 2.174, "share_of_its_oxygens_on_Si": 0.44, "share_of_its_oxygens_on_Hf": 0.67}, "La": {"effective_coordination_number": 4.96, "oxygen_bond_angstrom": 2.402, "share_of_its_oxygens_on_Si": 0.35, "share_of_its_oxygens_on_Hf": 0.7}}, "Si_O_Si_bridges": 42, "oxygens_on_one_Si": 12, "O_O_bonds": 0}, "structure_from_the_learned_potentials": {"cell_angstrom": [10.5, 10.5, 30.0], "elements": "O O Si O Si O O O O O Si Si O O O O O O O Si O O Si O O O O O Si O O O O Si O Si O Si O O Si O O O Si O O O Si O Si Si Si Si Si O O O O O O O O O Si Si Si Si O Si O Si Hf O O O Hf Hf O O O O O O Hf Hf O O O O O O O O O O O O O O O Hf Hf O O Hf Hf O O Hf Hf O O O Hf O O Hf Hf Hf O Hf O O O O O Hf O O Hf Hf O Hf O O O O Hf Hf O O Hf Hf La O O O La La Hg O O Hg La O O O O O O La La", "tags": "0001001101111000001110110011010100000101011001001011111111001111100000001122122121212221211112212222221121111222212211221121211222112111121211121111111111111111111", "positions_angstrom": [[3.497, 2.172, 6.593], [4.709, 10.22, 8.92], [0.591, 2.062, 8.955], [7.387, 2.517, 9.795], [2.102, 1.363, 6.604], [1.678, 7.81, 5.496], [2.426, 2.817, 12.558], [9.86, 3.586, 15.553], [9.574, 1.588, 8.612], [0.318, 4.306, 11.858], [6.07, 3.451, 9.584], [9.686, 5.458, 12.088], [5.969, 6.65, 12.595], [1.025, 2.388, 5.938], [9.637, 4.157, 6.686], [4.038, 8.484, 6.148], [7.383, 0.137, 8.562], [5.687, 0.768, 6.753], [6.708, 7.985, 14.952], [5.141, 5.336, 11.992], [10.074, 6.306, 13.387], [10.448, 8.305, 9.228], [4.845, 9.944, 10.508], [5.702, 4.077, 11.037], [1.365, 6.654, 7.876], [8.922, 6.267, 8.307], [7.997, 8.254, 10.047], [2.292, 7.74, 10.164], [2.509, 8.99, 6.254], [8.702, 0.271, 10.751], [2.26, 10.498, 5.728], [3.792, 0.133, 11.499], [4.19, 7.248, 8.524], [8.236, 1.189, 9.43], [9.948, 6.637, 5.961], [6.011, 10.142, 7.895], [7.526, 5.428, 6.267], [3.838, 7.26, 10.097], [5.747, 3.474, 6.668], [4.784, 8.351, 10.775], [4.978, 2.168, 7.208], [0.671, 5.548, 16.875], [8.172, 4.821, 12.088], [4.911, 2.234, 8.851], [9.001, 5.64, 6.815], [5.124, 9.199, 13.422], [5.216, 6.1, 6.628], [1.629, 1.094, 8.152], [9.871, 4.577, 16.852], [0.963, 3.523, 8.315], [6.342, 8.062, 13.367], [9.225, 7.281, 9.552], [9.938, 2.074, 14.845], [3.761, 10.119, 13.068], [7.726, 9.484, 11.094], [4.012, 5.93, 10.967], [4.587, 4.599, 13.294], [8.304, 1.727, 14.58], [6.573, 4.87, 8.721], [2.074, 9.091, 7.806], [0.02, 2.161, 13.302], [6.328, 10.314, 10.984], [0.765, 2.077, 10.584], [8.526, 5.497, 16.827], [0.912, 2.817, 12.056], [6.244, 4.941, 7.114], [4.938, 7.596, 7.156], [1.471, 7.997, 8.802], [6.199, 8.6, 7.428], [1.042, 6.544, 6.277], [1.518, 5.007, 5.993], [0.704, 3.779, 6.713], [9.973, 3.725, 20.345], [6.45, 2.217, 18.426], [6.34, 6.341, 22.689], [9.84, 3.818, 22.499], [8.091, 0.797, 18.95], [8.09, 5.226, 22.981], [8.085, 9.105, 24.435], [8.202, 4.865, 20.906], [6.34, 3.817, 22.498], [8.347, 2.471, 20.138], [2.839, 6.34, 22.691], [0.947, 2.444, 20.274], [4.589, 5.227, 22.981], [1.088, 10.478, 22.967], [8.093, 6.666, 24.501], [9.896, 10.431, 18.75], [9.839, 1.098, 22.681], [6.449, 10.219, 19.269], [7.784, 0.076, 16.996], [5.459, 2.735, 15.285], [4.8, 2.492, 20.447], [4.587, 9.106, 24.439], [4.589, 6.665, 24.504], [2.92, 1.053, 19.408], [6.336, 9.069, 22.486], [4.588, 3.852, 24.45], [9.84, 6.343, 22.679], [4.587, 1.41, 24.496], [9.84, 9.072, 22.484], [6.34, 7.816, 24.072], [4.906, 0.955, 18.977], [4.587, 10.237, 20.814], [2.839, 9.067, 22.485], [1.091, 7.666, 17.57], [2.778, 6.408, 20.38], [8.071, 7.876, 20.642], [2.576, 3.572, 15.507], [1.088, 5.226, 22.98], [9.84, 7.814, 24.066], [1.09, 3.852, 24.452], [1.089, 1.41, 24.498], [9.937, 3.686, 18.24], [2.839, 7.815, 24.072], [2.838, 1.093, 22.68], [9.847, 7.755, 18.604], [2.867, 3.162, 20.391], [9.839, 2.559, 24.079], [6.339, 2.559, 24.078], [6.323, 4.85, 18.947], [3.731, 2.973, 14.066], [8.088, 3.852, 24.454], [1.366, 7.873, 20.443], [2.837, 3.816, 22.496], [2.517, 7.116, 16.019], [8.357, 10.375, 20.821], [4.587, 10.477, 22.966], [1.084, 6.665, 24.502], [6.339, 1.093, 22.683], [9.866, 9.002, 20.358], [6.564, 3.532, 20.312], [8.089, 1.41, 24.5], [6.215, 8.594, 20.349], [0.974, 10.317, 20.911], [4.218, 7.873, 20.071], [1.231, 5.005, 20.789], [1.088, 9.105, 24.438], [2.682, 9.547, 20.272], [8.089, 10.48, 22.966], [2.214, 9.227, 18.235], [2.459, 9.294, 13.394], [2.753, 4.986, 16.889], [2.839, 2.559, 24.076], [4.44, 7.942, 17.272], [0.208, 1.112, 15.835], [4.664, 0.016, 17.203], [4.188, 5.028, 20.856], [6.413, 4.243, 16.763], [1.209, 7.612, 14.145], [7.965, 3.214, 13.205], [0.066, 8.364, 16.014], [7.623, 8.799, 12.585], [8.127, 6.242, 19.111], [8.344, 8.375, 16.662], [2.807, 3.684, 18.459], [6.466, 7.824, 18.351], [2.63, 6.444, 18.432], [4.045, 0.925, 13.991], [9.725, 6.4, 10.78], [4.633, 5.583, 16.665], [1.119, 1.284, 17.924], [6.117, 0.575, 15.404]]}, "structure_after_r2SCAN": {"cell_angstrom": [10.5, 10.5, 30.0], "elements": "O O Si O Si O O O O O Si Si O O O O O O O Si O O Si O O O O O Si O O O O Si O Si O Si O O Si O O O Si O O O Si O Si Si Si Si Si O O O O O O O O O Si Si Si Si O Si O Si Hf O O O Hf Hf O O O O O O Hf Hf O O O O O O O O O O O O O O O Hf Hf O O Hf Hf O O Hf Hf O O O Hf O O Hf Hf Hf O Hf O O O O O Hf O O Hf Hf O Hf O O O O Hf Hf O O Hf Hf La O O O La La Hg O O Hg La O O O O O O La La", "tags": "0001001101111000001110110011010100000101011001001011111111001111100000001122122121212221211112212222221121111222212211221121211222112111121211121111111111111111111", "positions_angstrom": [[3.497, 2.172, 6.593], [4.709, 10.22, 8.92], [0.591, 2.062, 8.955], [7.387, 2.512, 9.774], [2.102, 1.363, 6.604], [1.678, 7.81, 5.496], [2.697, 2.72, 12.175], [9.918, 3.095, 15.265], [9.574, 1.588, 8.612], [0.553, 4.357, 12.068], [6.061, 3.422, 9.548], [9.707, 5.356, 12.097], [6.078, 6.433, 12.38], [1.025, 2.388, 5.938], [9.637, 4.157, 6.686], [4.038, 8.484, 6.148], [7.383, 0.137, 8.562], [5.687, 0.768, 6.753], [6.74, 7.62, 14.759], [5.07, 5.206, 11.934], [9.877, 6.268, 13.41], [10.448, 8.305, 9.228], [4.849, 9.856, 10.49], [5.637, 3.96, 11.007], [1.365, 6.654, 7.876], [8.922, 6.267, 8.307], [8.025, 8.22, 10.048], [2.311, 7.738, 10.154], [2.509, 8.99, 6.254], [8.682, 0.27, 10.759], [2.26, 10.498, 5.728], [3.734, -0.104, 11.491], [4.19, 7.248, 8.524], [8.236, 1.189, 9.43], [9.948, 6.637, 5.961], [6.011, 10.142, 7.895], [7.526, 5.428, 6.267], [3.842, 7.216, 10.082], [5.747, 3.474, 6.668], [4.885, 8.251, 10.706], [4.978, 2.168, 7.208], [1.1, 5.002, 16.249], [8.326, 4.522, 11.923], [4.911, 2.234, 8.851], [9.001, 5.64, 6.815], [5.125, 8.876, 13.312], [5.216, 6.1, 6.628], [1.629, 1.094, 8.152], [10.188, 4.229, 16.405], [0.963, 3.523, 8.315], [6.379, 7.807, 13.195], [9.257, 7.242, 9.572], [10.14, 1.632, 14.531], [3.708, 9.747, 13.023], [7.732, 9.456, 11.072], [3.947, 5.868, 10.934], [4.431, 4.566, 13.232], [8.573, 1.207, 14.135], [6.573, 4.87, 8.721], [2.074, 9.091, 7.806], [0.355, 1.921, 13.102], [6.316, 10.276, 10.994], [0.724, 2.141, 10.544], [8.883, 5.192, 16.24], [1.124, 2.805, 11.973], [6.244, 4.941, 7.114], [4.938, 7.596, 7.156], [1.471, 7.997, 8.802], [6.199, 8.6, 7.428], [1.042, 6.544, 6.277], [1.518, 5.007, 5.993], [0.704, 3.779, 6.713], [10.392, 3.024, 19.821], [6.869, 1.514, 17.804], [6.782, 5.534, 22.172], [10.282, 3.011, 21.982], [8.55, 0.062, 18.368], [8.532, 4.418, 22.464], [8.528, 8.298, 23.918], [8.6, 4.101, 20.414], [6.782, 3.009, 21.98], [8.788, 1.754, 19.505], [3.282, 5.533, 22.174], [1.304, 1.714, 19.455], [5.031, 4.419, 22.464], [1.53, 9.671, 22.45], [8.535, 5.859, 23.984], [10.336, 9.654, 18.188], [10.281, 0.29, 22.164], [6.894, 9.546, 18.748], [8.173, -0.626, 16.425], [5.924, 2.329, 14.467], [5.243, 1.794, 19.918], [5.029, 8.298, 23.922], [5.032, 5.858, 23.987], [3.373, 0.34, 18.998], [6.779, 8.262, 21.969], [5.03, 3.045, 23.933], [10.282, 5.536, 22.162], [5.03, 0.603, 23.979], [10.282, 8.265, 21.967], [6.782, 7.008, 23.555], [5.36, 0.273, 18.508], [5.061, 9.492, 20.307], [3.282, 8.259, 21.968], [1.57, 6.986, 17.234], [3.28, 5.652, 19.906], [8.504, 7.155, 20.16], [2.838, 2.903, 15.155], [1.53, 4.419, 22.463], [10.282, 7.006, 23.549], [1.532, 3.045, 23.935], [1.531, 0.602, 23.981], [10.172, 3.553, 17.881], [3.282, 7.008, 23.555], [3.281, 0.286, 22.163], [10.244, 7.03, 18.074], [3.248, 2.392, 19.835], [10.282, 1.752, 23.562], [6.781, 1.751, 23.56], [6.751, 4.13, 18.402], [4.004, 2.574, 13.691], [8.53, 3.044, 23.937], [1.799, 7.122, 19.767], [3.28, 3.009, 21.979], [3.036, 6.434, 15.592], [8.797, 9.641, 20.281], [5.03, 9.67, 22.448], [1.527, 5.858, 23.984], [6.781, 0.286, 22.166], [10.278, 8.261, 19.829], [7.0, 2.816, 19.768], [8.531, 0.603, 23.983], [6.655, 7.894, 19.819], [1.419, 9.54, 20.398], [4.663, 7.133, 19.659], [1.71, 4.203, 20.295], [1.53, 8.297, 23.921], [3.152, 8.802, 19.787], [8.531, 9.672, 22.449], [2.759, 8.566, 17.739], [2.49, 8.777, 13.231], [3.234, 4.361, 16.445], [3.281, 1.752, 23.558], [4.971, 7.329, 16.645], [0.401, 0.649, 15.493], [5.015, -0.554, 16.71], [4.671, 4.281, 20.354], [6.944, 3.621, 16.222], [1.653, 6.764, 13.785], [8.128, 2.793, 12.883], [0.697, 7.817, 15.638], [7.614, 8.726, 12.546], [8.473, 5.568, 18.642], [8.915, 7.695, 16.008], [3.339, 3.015, 17.97], [6.872, 7.164, 17.863], [3.088, 5.721, 17.968], [3.956, 0.523, 13.967], [9.775, 6.308, 10.77], [5.111, 4.849, 16.152], [1.7, 0.317, 17.314], [6.453, 0.056, 15.005]]}, "run_times": ["melt and quench of 2 cells with the learned potential PET-MAD, 64 runs (163 atoms): 2,840 to 6,545 s each on 4 vCPUs (AMD EPYC, Intel Xeon).", "r²SCAN relaxation, 112 runs (163 atoms): 130 to 1,193 s each on 16 vCPUs (AMD EPYC, Intel Xeon).", "HSE06 single point, 4 runs (163 atoms): 837 to 1,008 s each on 16 vCPUs (Intel Xeon)."]}